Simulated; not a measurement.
{"formula": "NiPd5Ga2", "space_group": "Pbam", "property": "relaxed structure and formation energy", "method": {"name": "r²SCAN", "program": "dft", "known_error": "On magnetic metals in our tests, it missed measured formation enthalpies by 0.08 eV per atom and volumes by 2% on average. Its competing phases and elements may have used any of our builds. Put on one zero, their energies agreed within 0.13 meV per atom in nine of ten, but about one magnetic run in fifty ended in another state."}, "notes": ["A learned potential took the relaxation's first steps, and DFT finished it. No distortion of lower symmetry was looked for, except any that an order of spins or orbitals brings, so the crystal may be unstable against one.", "The hull is built from a list of measured and predicted phases of these elements, in the same method. Most of those were relaxed by a learned potential and then loosely by DFT, which in a few left the potential's cell as it was.", "In our tests the cohesive energies of 22 transition metals missed by 0.4 eV per atom on average, and a compound carries its elements' errors in proportion.", "The states at the Fermi level are averaged over about 0.1 eV.", "A label such as Pd1 counts that element's sites, in the structure's order.", "Our list of phases has no other structure of this formula, so none was compared.", "r²SCAN can give a metal moments that are too large, or that the real one lacks, and can choose the wrong order."], "values": {"formation_energy_eV_per_atom": -0.433, "energy_above_hull_meV_per_atom": 66, "cohesive_energy_eV_per_atom": 4.29, "band_gap_eV": 0.0, "states_at_fermi_level_per_eV_per_atom": 0.48, "unenhanced_sommerfeld_coefficient_mJ_per_K2_per_mol_of_atoms": 1.14, "density_g_per_cm3": 10.69, "volume_Å3_per_atom": 14.18, "magnetic_order": "ferromagnetic", "kind_of_order_is_decided_in_this_method": true, "net_moment_μB_per_formula_unit": 1.32, "dimensions_of_bonding": 3, "is_polar": false, "nearest_neighbours_Å": {"Ni–Pd": 2.53, "Pd–Ga": 2.57}, "neighbours": {"Ni": "8 Pd (2 at 2.53, 4 at 2.56 and 2 at 2.69 Å) and 4 Ga at 2.94 Å [distorted cuboctahedron]", "Pd1": "4 Ga at 2.64 Å, 2 Ni at 2.69 Å and 6 Pd (4 at 2.82 and 2 at 2.84 Å) [cuboctahedron]", "Pd2": "1 Ni at 2.53 Å, 4 Ga (2 at 2.57 and 2 at 2.85 Å) and 7 Pd at 2.71 to 2.84 Å [cuboctahedron]", "Pd3": "2 Ni at 2.56 Å, 4 Ga (2 at 2.65, 1 at 2.71 and 1 at 2.75 Å) and 6 Pd (2 at 2.81, 2 at 2.82 and 2 at 2.83 Å)", "Ga": "10 Pd at 2.57 to 2.85 Å and 2 Ni at 2.94 Å [cuboctahedron]"}, "shortest_distances_of_other_pairs_Å": {"Ga–Ga": 3.48, "Ni–Ni": 3.98}, "lowest_mixture_of_other_formulas": [{"formula": "Pd13Ga5", "space_group": "C2/m", "share_of_atoms": 0.75, "formation_energy_eV_per_atom": -0.558, "structure_is_from": "the Materials Project"}, {"formula": "Pd2Ga", "space_group": "Pnma", "share_of_atoms": 0.125, "formation_energy_eV_per_atom": -0.645, "structure_is_from": "the Materials Project"}, {"formula": "Ni", "share_of_atoms": 0.125}], "energy_above_that_mixture_meV_per_atom": 66}, "structure": {"cell": {"a": 5.378, "b": 10.593, "c": 3.982}, "sites": [["Ni", "2a", 0, 0, 0], ["Pd", "2c", 0, 0.5, 0], ["Pd", "4g", 0.0821, 0.2349, 0], ["Pd", "4h", 0.2024, 0.8875, 0.5], ["Ga", "4h", 0.193, 0.6319, 0.5]], "relaxed_in": "r²SCAN", "before_relaxation": {"source": "a calculated one from the Alexandria database", "space_group": "Pbam", "cell": {"a": 5.418, "b": 10.711, "c": 4.032}, "sites": [["Ni", "2a", 0, 0, 0], ["Pd", "2c", 0, 0.5, 0], ["Pd", "4g", 0.0802, 0.2368, 0], ["Pd", "4h", 0.2021, 0.8873, 0.5], ["Ga", "4h", 0.1975, 0.6312, 0.5]]}}, "notes_on_the_results": {"notes": ["The formation energy is relative to ferromagnetic fcc Ni, fcc Pd (ferromagnetic in r²SCAN, unlike the real metal; the moments lower that metal by about 10 meV per Pd atom) and α-Ga."]}, "run_times": {"relaxation_and_ground_state": ["The learned potential PET-OMat, first guess at the structure, which DFT may not use (16 atoms): 7 s on 4 vCPUs (AMD EPYC).", "r²SCAN single point, 2 runs (16 atoms): 34 s (48 k-points, spin-polarised) and 34 s (140 k-points, light settings) on 4 vCPUs (Intel Xeon).", "r²SCAN single point, 14 runs (spin-polarised): from 11 s (16 atoms, 140 k-points, light settings) to 2.2 min (16 atoms, 400 k-points) on 16 vCPUs, summing to 14 min.", "r²SCAN relaxation, 2 runs (16 atoms, spin-polarised): 39 s (180 k-points, 6 steps) and 47 s (400 k-points, 5 steps) on 16 vCPUs.", "r²SCAN single point with band energies (16 atoms, 400 k-points, bands at 198 k-points, spin-polarised): 35 s on 16 vCPUs (AMD EPYC).", "Together these used 4.4 vCPU-hours."]}}